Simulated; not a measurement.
{"title": "Selective deposition: binding and first reactions of Mo(cht)(CO)₃ [tricarbonyl(cycloheptatriene)molybdenum] on amorphous Al₂O₃ with 7.2 OH per nm²", "notation": "A star marks what is bound to the surface. ·H marks a molecule or ligand that has taken up a hydrogen. cht is cycloheptatriene and CO is carbonyl.", "series": [{"series": "Selective deposition: Mo(cht)(CO)₃ [tricarbonyl(cycloheptatriene)molybdenum] on each surface", "what_changes": "the surface"}, {"series": "Selective deposition: each precursor on amorphous Al₂O₃ with 7.2 OH per nm²", "what_changes": "the precursor"}], "method": {"slab": "The slab was cut from a glass that the learned potential PET-MAD-S 1.6 quenched from the melt, and that r²SCAN+rVV10 relaxed to zero stress. Its lower part is held, and carries three split water molecules. That potential placed the water, and annealed the slab, and r²SCAN+rVV10 then chose among several forms. For this record DFT relaxed all but the 52 held atoms of the slab's 111 (Al₃₆H₁₄O₆₁), in a periodic cell of 10.36 by 10.70 Å at 90° (1.11 nm²) that is 32.5 Å high.", "dft": "Plane-wave PAW DFT, with a cutoff of 540 eV (around which the plane waves fade out), the Γ point alone, Gaussian smearing of 0.01 eV and a dipole correction. Each gas is one molecule in a box, at the same cutoff. Structures were converged on r²SCAN+rVV10's own forces, to 0.03 eV/Å unless a doubt says otherwise, by our optimiser, in which a learned potential only chooses the next point. Each energy is then a single point with a search for lower electronic states, magnetic ones included. The values in HSE06-D3(BJ), optB88-vdW, rev-vdW-DF2 and ωB97M-V are such single points on r²SCAN+rVV10's structures, and not those methods' own minima or saddles.", "search_for_poses": "Poses of the whole molecule were proposed by the learned potential PET-MAD-S 1.6.0 and another learned potential, from 240 starts and by brief heating. DFT relaxed 7 of the lowest. The bound state is the lowest that stayed whole, of those and of the reactions' own starts, and a lower one may exist.", "search_for_reactions": "The sorts of reaction were chosen by rule, from the molecule's groups and the face's sites. Each was searched with the potential PET-MAD (PET-MAD-S 1.6, learned from r²SCAN without spin), with D3(BJ) added, from many docked starts at a few sites of each kind and from the lowest poses, by climbing from half-made bonds and by driving them. A second search with a learned potential proposed further paths. DFT followed the likeliest paths of the likeliest sorts, going by their tops and by how firmly their products are held. A product is its own path's, and a lower one may lie at another site. A saddle has a negative curvature in DFT, and was followed down on both sides. No barrier was searched for between the gas, the bound state and a path's own start. A lower path, or another reaction altogether, may exist.", "warnings": "The optimiser's points go through the program's interface for dynamics, which can warn of a trajectory's energy whenever the search jumps to an unrelated structure. A real change of electronic state at a given structure shows against its single point, and is then listed as a doubt.", "states": "All of these are r²SCAN+rVV10's, unless a key names another method. An atom's number is its place in the cell, and a bonded neighbour is any atom within about 1.3 times the sum of the covalent radii, which at a saddle can be a mere contact. Energies count from the surface before the step, with any arriving gas far away. An imaginary wavenumber is from DFT's curvature along a direction that the optimiser's model gave, so its size is a lower limit. A slab's gap and edges are those of the whole thin slab at its k-points, surface states and underside included, so they aren't the material's own. Where a molecule has no bound empty level, its LUMO is a state of its box. The dipole is the whole cell's, and is positive where its positive end is on top. Lists of vibrations hold the other atoms still, and so can give a smaller imaginary one. Positions are those of the molecule and the atoms that hold it, with the vacuum along +z."}, "known_errors": ["This method's transition states missed our check against measurements: r²SCAN+rVV10 put 18 of 19, mostly of small molecules on silicon and metals, lower against the gas than experiments do, and was off by 0.38 eV on average (76% of their mean size, or 3.7 decades in a rate at 250 °C), and rev-vdW-DF2 by 0.30 eV (59%). A second check judged r²SCAN+rVV10's mean errors by pass marks that we fixed beforehand. Its measurements are mostly of small molecules, and its desorptions mostly of weakly bound ones, near 200 K. The 55 free-energy barriers to desorption from metals were 22% off, mostly too high, which passes, but is no better than guessing one value for all (rev-vdW-DF2 was 30% off, mostly too low, and misses). Without Au and Ag r²SCAN+rVV10's error is 32%, which would miss. The 31 on bare oxides and graphite were 18% off, which passes (rev-vdW-DF2 was 29% off, and misses). The 20 prefactors of desorption were 1.5 decades off, mostly too high, which only just passes, but is no better than guessing one value for all. The 16 free-energy barriers to a first reaction on metals were 26% off, mostly too low, which misses (rev-vdW-DF2 was 26% off, mostly too low, and misses). The 14 free-energy barriers to a layer's decomposition on metals were 51% off, mostly too high, which misses, and is no better than guessing one value for all (rev-vdW-DF2 was 50% off, and misses). The worst was four times too high, in a perfect layer that left its fragments no free site, and 3 more layers gave no value. The 10 chances that a precursor reacts at a collision were 4.2 decades off, too high in 8, which misses, and is no better than guessing one value for all (rev-vdW-DF2 was 4.0 decades off, too high in 8, and misses). About half of those references are our estimates from the dose that saturates a face, whereas the calculation is for its best site. The 12 chances that H₂ or CH₄ reacts at a collision with a metal were 1.6 decades off, too high in 12, which passes (rev-vdW-DF2 was 1.0 decades off, too high in 10, and passes). The 43 full layers' densities were 27% off, which misses. On metals the outcome was right for 42 of 43 molecules that react on heating, and 18 of 27 that leave whole, which misses. Another 5 of its slowest cases hadn't ended. No rate was checked for a precursor of Mo, Ru or Hf, on a native oxide, or for any precursor on a layer.", "In r²SCAN+rVV10, 39 bound states moved by 0.02 eV on average (1% of the binding), and by 0.2 eV at most. The tops of 34 fastest reactions moved by 0.11 eV (11% of the barrier): four were lower by 0.1 to 0.5 eV, and three were higher, the worst by 0.8 and 1.2 eV. Once a slower reaction's top fell by 0.5 eV, which made it the fastest. Both searches share their potentials and their rules for sites, so they can miss the same path.", "Outside the rates, energies are electronic ones, extrapolated to no smearing, with no zero-point, thermal or entropy terms and no spin–orbit coupling. They hold for this slab and coverage, and the slab's size wasn't varied for this case.", "The face is one ideal slab, without steps, defects or impurities other than any that its description names, and it carries one such molecule in each cell.", "These are calculated steps on ideal slabs, and no forecast of whether or where a film grows, even where the methods agree. A rule that we built on such steps called 22 of 50 published cases of selective deposition rightly (44%), where always saying “no selectivity” gets 25.", "The Al₂O₃ slab isn't in its lowest form. The values here count from the slab as it was prepared, unless they say otherwise."], "doubts": ["This is one patch of 1.1 nm² of one glass, whose sites differ from each other and from other patches'.", "The loss of its triene wasn't among the sorts that were searched, and might be faster than any that is given."], "binding": {"value": {"quantity": "adsorption energy, which is negative where it binds. With its sign turned it's the barrier to desorption, if none lies in the way of adsorption", "eV": {"r²SCAN+rVV10": -1.17, "HSE06-D3(BJ)": -1.2, "optB88-vdW": -1.27, "rev-vdW-DF2": -1.0, "ωB97M-V": -1.18}, "agreement": "The slab's 5 methods with dispersion agree on the sign, and span 0.27 eV, or 23% of r²SCAN+rVV10's value."}, "relaxed_poses_above_the_lowest_in_r²SCAN+rVV10_eV": "0.00, 0.00, 0.05, 0.05, 0.09, 0.33, 0.51. These are the relaxations' own energies, before any search for a lower magnetic state.", "held_by": "1 bond between its O and the face's Al and 1 hydrogen bond between its O and the face's H", "shortest_distances_Å": {"its O to the face's Al": 2.11, "its O to the face's H": 1.9}, "states": {"the surface alone": {"bonded_neighbours_Å": {"Al89": "O90 1.82, O81 1.85, O71 1.85, O56 1.88, O78 1.93", "H101": "O100 0.96"}, "bader_charges_e": {"Al89": 2.59, "H101": 0.61}, "gap_eV": {"r²SCAN+rVV10": 4.59, "HSE06-D3(BJ)": 5.68}, "band_edges_from_the_vacuum_eV": {"r²SCAN+rVV10": {"highest_filled": -6.72, "lowest_empty": -2.14}, "HSE06-D3(BJ)": {"highest_filled": -7.6, "lowest_empty": -1.92}}, "dipole_e_Å": -0.24}, "the free molecule": {"bonded_neighbours_Å": {"Mo112": "9 C at 1.97 to 2.45", "O129": "C128 1.15", "O131": "C130 1.15"}, "bader_charges_e": {"Mo112": 1.34, "O129": -1.2, "O131": -1.2}, "homo_lumo_gap_eV": {"r²SCAN+rVV10": 2.43, "HSE06-D3(BJ)": 3.2}}, "the bound molecule": {"bonded_neighbours_Å": {"Al89": "O90 1.83, O71 1.85, O81 1.87, O78 1.95, O56 2.05, O129 2.11", "H101": "O100 0.96", "Mo112": "9 C at 1.93 to 2.50", "O129": "C128 1.18, Al89 2.11", "O131": "C130 1.16"}, "bader_charges_e": {"Al89": 2.61, "H101": 0.64, "Mo112": 1.38, "O129": -1.3, "O131": -1.22, "sum over the atoms from the gas": -0.02}, "gap_eV": {"r²SCAN+rVV10": 2.64, "HSE06-D3(BJ)": 3.37}, "dipole_e_Å": 0.31}}, "vibrations": {"method": "r²SCAN+rVV10, harmonic, with imaginary wavenumbers written as negative", "moving_atoms": "C10H9MoO3", "zero_point_energy_less_the_reactants_eV": 0.05, "wavenumbers_per_cm": [3685, 3172, 3167, 3163, 3156, 3148, 3142, 3092, 2983, 2022, 1955, 1839, 1572, 1548, 1497, 1471, 1470, 1426, 1382, 1334, 1268, 1254, 1230, 1206, 1097, 1029, 1016, 1002, 995, 951, 933, 912, 885, 877, 865, 813, 795, 710, 643, 617, 613, 576, 534, 515, 506, 492, 477, 456, 451, 438, 423, 418, 377, 298, 248, 232, 205, 165, 135, 134, 91, 84, 72, 71, 58, 46, 42, 35, 22]}, "positions_Å": "O56 8.59 5.93 13.54; O71 8.90 6.75 15.95; O78 6.47 7.14 14.86; O81 6.02 4.69 14.89; Al89 7.59 5.60 15.31; O90 8.64 4.11 15.39; O100 7.66 1.48 16.35; H101 6.84 1.68 16.82; Mo112 4.55 4.36 18.98; C113 2.62 5.28 21.09; C114 3.62 6.16 20.37; C115 3.54 6.49 19.03; C116 2.90 5.72 18.00; C117 2.36 4.43 18.07; C118 2.31 3.57 19.22; C119 2.63 3.89 20.52; H120 2.89 5.23 22.14; H121 1.62 5.72 21.04; H122 4.28 6.76 20.98; H123 4.12 7.33 18.67; H124 2.97 6.16 17.01; H125 2.06 3.98 17.13; H126 2.10 2.53 18.98; H127 2.69 3.06 21.22; C128 6.01 5.06 17.94; O129 6.91 5.46 17.30; C130 4.94 2.63 18.17; O131 5.16 1.60 17.68; C132 5.80 4.00 20.47; O133 6.51 3.81 21.37"}, "reactions": [{"sort": "loss of its CO to the gas", "equation": "Mo(cht)(CO)₃ → Mo(cht)(CO)₂* + CO", "reacting_bonds": {"where_the_path's_search_began": "at an OH bonded to one Al", "bonds_to_form": ["Mo112–O106"], "bonds_to_break": ["Mo112–C128"]}, "outcome": "One saddle was found on the path.", "values": [{"quantity": "barrier, from the bound molecule to the highest saddle", "eV": {"r²SCAN+rVV10": 1.37, "HSE06-D3(BJ)": 1.47, "optB88-vdW": 1.42, "rev-vdW-DF2": 1.43, "ωB97M-V": 1.35}, "agreement": "The slab's 5 methods with dispersion span 0.12 eV, or 9% of r²SCAN+rVV10's value."}, {"quantity": "energy of the highest saddle, from the reactants apart", "eV": {"r²SCAN+rVV10": 0.2, "HSE06-D3(BJ)": 0.27, "optB88-vdW": 0.15, "rev-vdW-DF2": 0.43, "ωB97M-V": 0.18}, "agreement": "The slab's 5 methods with dispersion agree on the sign, and span 0.28 eV, or 140% of r²SCAN+rVV10's value."}, {"quantity": "reaction energy with all the products on the surface, from the reactants apart", "eV": {"r²SCAN+rVV10": -0.3, "HSE06-D3(BJ)": -0.37, "optB88-vdW": -0.38, "rev-vdW-DF2": -0.07, "ωB97M-V": -0.57}, "agreement": "The slab's 5 methods with dispersion agree on the sign, and span 0.50 eV, or 167% of r²SCAN+rVV10's value."}, {"quantity": "reaction energy with the by-product in the gas, from the reactants apart", "eV": {"r²SCAN+rVV10": -0.01, "HSE06-D3(BJ)": -0.05, "optB88-vdW": -0.04, "rev-vdW-DF2": 0.2, "ωB97M-V": -0.29}, "agreement": "The slab's 5 methods with dispersion disagree on the sign, and span 0.49 eV."}, {"quantity": "desorption energy of the by-product, which includes the surface's relaxation afterwards, with no barrier searched for", "eV": {"r²SCAN+rVV10": 0.29, "HSE06-D3(BJ)": 0.32, "optB88-vdW": 0.35, "rev-vdW-DF2": 0.28, "ωB97M-V": 0.28}, "agreement": "The slab's 5 methods with dispersion agree on the sign, and span 0.07 eV, or 24% of r²SCAN+rVV10's value."}], "states": [{"state": "the path's start", "is": "a minimum", "energy_eV": -1.03, "lengths_Å": {"Mo112–O106": 3.94, "Mo112–C128": 1.98}, "bonded_neighbours_Å": {"O106": "H107 0.96, Al75 1.73", "Mo112": "9 C at 1.91 to 2.51", "C128": "O129 1.15, Mo112 1.98"}, "bader_charges_e": {"O106": -1.41, "Mo112": 1.39, "C128": 0.87, "sum over the atoms from the gas": -0.02}, "gap_eV": {"r²SCAN+rVV10": 2.66, "HSE06-D3(BJ)": 3.4}, "dipole_e_Å": 0.22, "other_bonds_since_the_reactants": "Al89–O131 formed"}, {"state": "the saddle", "is": "a saddle", "energy_eV": 0.2, "lengths_Å": {"Mo112–O106": 2.36, "Mo112–C128": 2.7}, "angles_deg": {"C128–Mo112–O106": 65}, "imaginary_wavenumber_per_cm": 116, "bonded_neighbours_Å": {"O106": "H107 0.96, Al75 1.77, Mo112 2.36", "Mo112": "9 C at 1.86 to 2.70, O106 2.36", "C128": "O129 1.14, Mo112 2.70"}, "bader_charges_e": {"O106": -1.4, "Mo112": 1.48, "C128": 1.05}, "gap_eV": {"r²SCAN+rVV10": 1.95, "HSE06-D3(BJ)": 2.59}, "dipole_e_Å": -0.14, "other_bonds_since_the_reactants": "Al89–O131 formed"}, {"state": "the path's end", "is": "a minimum", "energy_eV": -0.3, "lengths_Å": {"Mo112–O106": 2.22, "Mo112–C128": 4.51}, "bonded_neighbours_Å": {"O106": "H107 0.96, Al75 1.76, Mo112 2.22", "Mo112": "8 C at 1.86 to 2.55, O106 2.22", "C128": "O129 1.12"}, "bader_charges_e": {"O106": -1.41, "Mo112": 1.49, "C128": 1.2}, "gap_eV": {"r²SCAN+rVV10": 2.51, "HSE06-D3(BJ)": 3.3}, "dipole_e_Å": 0.0, "other_bonds_since_the_reactants": "Al89–O131 formed"}, {"state": "the surface after the step", "is": "a minimum", "lengths_Å": {"Mo112–O106": 2.23}, "bonded_neighbours_Å": {"O106": "H107 0.96, Al75 1.77, Mo112 2.23", "Mo112": "8 C at 1.86 to 2.55, O106 2.23"}, "bader_charges_e": {"O106": -1.39, "Mo112": 1.48}, "gap_eV": {"r²SCAN+rVV10": 2.53, "HSE06-D3(BJ)": 3.31}, "band_edges_from_the_vacuum_eV": {"r²SCAN+rVV10": {"highest_filled": -4.66, "lowest_empty": -2.13}, "HSE06-D3(BJ)": {"highest_filled": -5.09, "lowest_empty": -1.79}}, "dipole_e_Å": -0.01, "other_bonds_since_the_reactants": "Al89–O131 formed"}, {"state": "the leaving gas", "is": "a molecule of CO", "bonded_neighbours_Å": {"C128": "O129 1.13"}, "bader_charges_e": {"C128": 1.21}, "homo_lumo_gap_eV": {"r²SCAN+rVV10": 7.82, "HSE06-D3(BJ)": 9.19}}], "vibrations_at_its_top": {"method": "r²SCAN+rVV10, harmonic, with imaginary wavenumbers written as negative", "moving_atoms": "C10H9MoO4", "zero_point_energy_less_the_reactants_eV": 0.01, "wavenumbers_per_cm": [3794, 3169, 3164, 3154, 3147, 3132, 3130, 3083, 2978, 2055, 1961, 1715, 1600, 1517, 1500, 1471, 1459, 1429, 1377, 1325, 1272, 1242, 1218, 1192, 1096, 1004, 1002, 990, 975, 951, 926, 904, 890, 885, 839, 829, 779, 717, 662, 600, 592, 587, 584, 539, 512, 504, 496, 462, 442, 429, 363, 344, 308, 292, 289, 267, 209, 193, 185, 170, 161, 124, 105, 95, 72, 67, 60, 45, 39, 23, 20, -139]}, "positions_Å": {"the saddle": "Al75 9.14 2.50 15.77; Al89 7.59 5.61 15.38; O106 10.07 2.60 17.27; H107 10.21 1.76 17.73; Mo112 9.57 4.20 18.92; C113 11.20 5.20 21.20; C114 11.62 3.87 20.62; C115 12.02 3.68 19.33; C116 11.93 4.58 18.21; C117 11.19 5.76 18.10; C118 10.30 6.32 19.06; C119 10.10 5.84 20.37; H120 10.83 5.04 22.21; H121 12.07 5.86 21.28; H122 11.69 3.03 21.29; H123 12.40 2.70 19.08; H124 12.38 4.22 17.29; H125 11.16 6.20 17.11; H126 9.67 7.13 18.69; H127 9.34 6.36 20.94; C128 8.69 1.71 19.47; O129 7.76 1.20 19.87; C130 8.11 4.83 17.96; O131 7.21 5.31 17.31; C132 8.26 4.13 20.35; O133 7.49 4.18 21.22", "the surface after the step": "Al75 9.15 2.50 15.76; Al89 7.59 5.62 15.39; O106 10.12 2.68 17.23; H107 10.56 1.91 17.61; Mo112 9.62 4.19 18.78; C113 11.18 4.18 21.19; C114 11.79 3.55 19.96; C115 12.06 4.20 18.78; C116 11.57 5.45 18.30; C117 10.61 6.29 18.90; C118 9.83 6.07 20.06; C119 9.89 4.93 20.88; H120 10.95 3.39 21.91; H121 11.90 4.86 21.67; H122 12.17 2.55 20.07; H123 12.62 3.64 18.04; H124 11.90 5.75 17.31; H125 10.32 7.15 18.30; H126 9.00 6.75 20.20; H127 9.12 4.86 21.64; C130 8.10 4.88 17.95; O131 7.19 5.35 17.31; C132 8.33 2.96 19.64; O133 7.54 2.32 20.18"}}, {"sort": "addition of the face's O–H to its cht ligand and its Mo", "equation": "O–H* + Mo(cht)(CO)₃ → O–Mo(CO)₃(cht·H)*", "outcome": "Another proposed top converged to a saddle, which wasn't followed down, and is given as an approximate top. In it the H goes to a C that has slipped off the metal. Any doubts or notes on a saddle or a path are the first search's. The product has a lower form, which a learned potential found and DFT relaxed, and the way to it wasn't calculated. The reaction energy is that form's.", "doubts": ["Some of these results are doubtful; see the notes after them."], "values": [{"quantity": "barrier, from the bound molecule to the approximate top", "eV": {"r²SCAN+rVV10": 0.86, "HSE06-D3(BJ)": 1.08, "optB88-vdW": 0.84, "rev-vdW-DF2": 0.84, "ωB97M-V": 1.28}, "agreement": "The slab's 5 methods with dispersion span 0.44 eV, or 51% of r²SCAN+rVV10's value."}, {"quantity": "energy of the approximate top, from the reactants apart", "eV": {"r²SCAN+rVV10": -0.31, "HSE06-D3(BJ)": -0.13, "optB88-vdW": -0.43, "rev-vdW-DF2": -0.16, "ωB97M-V": 0.11}, "agreement": "The slab's 5 methods with dispersion disagree on the sign, and span 0.54 eV, or 174% of r²SCAN+rVV10's value."}, {"quantity": "reaction energy with all the products on the surface, from the reactants apart", "eV": {"r²SCAN+rVV10": -0.49, "HSE06-D3(BJ)": -0.44, "optB88-vdW": -0.59, "rev-vdW-DF2": -0.32, "ωB97M-V": -0.37}, "agreement": "The slab's 5 methods with dispersion agree on the sign, and span 0.27 eV, or 55% of r²SCAN+rVV10's value."}], "notes": ["Where two minima follow each other on the path, the saddle between them wasn't located. They can differ in conformation or in bonding."], "states": [{"state": "the approximate top", "lengths_Å": {"H107–C114": 1.23, "Mo112–O106": 2.1, "O106–H107": 1.42, "Mo112–C114": 3.26}, "bonded_neighbours_Å": {"O106": "Al75 1.75, Mo112 2.10", "H107": "C114 1.23", "Mo112": "C128 1.93, C130 1.99, C132 1.99, C117 2.28, C118 2.38, C116 2.49, C119 2.63, O106 2.10", "C114": "H122 1.09, H107 1.23, C115 1.42, C113 1.52"}, "bader_charges_e": {"O106": -1.35, "H107": 0.31, "Mo112": 1.59, "C114": -0.1}, "gap_eV": {"r²SCAN+rVV10": 2.25, "HSE06-D3(BJ)": 3.0}, "dipole_e_Å": -0.01}, {"state": "the settled product", "bonded_neighbours_Å": {"O100": "Al84 1.78, Al75 1.85, Mo112 2.17", "H101": "C114 1.09", "O106": "H107 0.96, Al75 1.78, Mo112 2.28", "H107": "O106 0.96", "Mo112": "C128 1.95, C132 1.97, C130 1.97, C116 2.39, C115 2.46, C117 2.57, O100 2.17, O106 2.28", "C114": "H101 1.09, H122 1.10, C115 1.52, C113 1.53"}, "bader_charges_e": {"O100": -1.58, "H101": 0.02, "O106": -1.39, "H107": 0.59, "Mo112": 1.66, "C114": 0.08}, "gap_eV": {"r²SCAN+rVV10": 2.42, "HSE06-D3(BJ)": 3.16}, "dipole_e_Å": -0.2}], "notes_on_the_results": {"doubts": ["Its saddle is DFT's version of a proposed path's top, and wasn't joined to the reactants and the product, so a higher one may lie on the way.", "A neighbouring proton served, and at the path's end its group hasn't got the reacting group's own in return."]}}], "rates": {"about": "Rates are by transition-state theory, from each named method's energies on r²SCAN+rVV10's structures, with a value for each temperature. The spread is the range of the methods' logarithms. rev-vdW-DF2 and optB88-vdW are close kin, so their agreement shows little. Gases are ideal, with their translation, rigid rotation, symmetry number and spin. Calculated vibrations are r²SCAN+rVV10's harmonic ones, of the whole molecule and of the surface's light atoms that it engages. A small imaginary one counts as real, and any under 50 cm⁻¹ is raised to that. Estimated vibrations come from a rule of ours, which turns a gas's rigid motions into soft vibrations and is fitted to calculated ones, so their prefactors are only typical ones. On 919 calculated states, most of them outside that fit, it misses the free energy's thermal part by 12% on average (about 13-fold in a rate at 280 °C), and by far more with bulky ligands, so it's shifted to match a like calculated state where there is one. Every site is taken to cover 0.2 nm², to match the calculated one, to ignore its neighbours and to trap each molecule that strikes it while it's empty. Desorption follows from that by detailed balance. “At once” marks a constant over kT/h, about 10¹³ s⁻¹, where this theory fails and no spread is given. A reaction's rate is how fast an unreacted site is converted for good, if that were its only reaction. A product can fall back until its by-product leaves, or until a further step uses it up, which is assumed to take a second. Only the time that a site spends unreacted is counted, so a rate can exceed that step's. The rate includes the wait for a molecule, so it can't exceed the collisions, and methods that all reach that limit may still differ on the barrier. Tunnelling, other conformers and a weakly bound molecule's free gliding are left out, so the spread isn't the whole error. These are single steps on an ideal face, and not rates of growth.", "celsius": [150, 250, 350, 450], "gas_pressure_Pa": 10, "log10_collisions_with_a_site_per_second": [4.2, 4.1, 4.1, 4.1], "the_whole_molecule": {"vibrations": "calculated", "entropy_of_adsorption_J_per_mol_K_at_250_C_and_1_bar": -210, "desorption": {"log10_prefactor_per_second_at_250_C": 18.9, "arrhenius_activation_energy_eV_at_250_C": {"r²SCAN+rVV10": 1.06, "rev-vdW-DF2": 0.88, "optB88-vdW": 1.15, "HSE06-D3(BJ)": 1.08, "ωB97M-V": 1.06}, "log10_rate_constant_per_second": {"r²SCAN+rVV10": [6.3, 8.7, 10.3, 11.5], "rev-vdW-DF2": [8.4, 10.4, 11.8, 12.7], "optB88-vdW": [5.1, 7.8, 9.6, 10.8], "HSE06-D3(BJ)": [6.0, 8.4, 10.1, 11.3], "ωB97M-V": [6.3, 8.7, 10.3, 11.5], "spread": [3.3, 2.6, 2.2, 1.9]}}, "log10_share_of_sites_taken_if_it_did_not_react": {"r²SCAN+rVV10": [-2.1, -4.6, -6.2, -7.4], "rev-vdW-DF2": [-4.2, -6.3, -7.7, -8.7], "optB88-vdW": [-1.0, -3.6, -5.4, -6.7], "HSE06-D3(BJ)": [-1.8, -4.3, -6.0, -7.2], "ωB97M-V": [-2.1, -4.6, -6.2, -7.4], "spread": [3.2, 2.7, 2.3, 2.0]}}, "reactions": [{"equation": "Mo(cht)(CO)₃ → Mo(cht)(CO)₂* + CO", "vibrations": "calculated", "over_its_transition_state_from_the_bound_molecule": {"log10_prefactor_per_second_at_250_C": 12.8, "arrhenius_activation_energy_eV_at_250_C": {"r²SCAN+rVV10": 1.35, "rev-vdW-DF2": 1.4, "optB88-vdW": 1.4, "HSE06-D3(BJ)": 1.45, "ωB97M-V": 1.33}, "log10_rate_constant_per_second": {"r²SCAN+rVV10": [-3.3, -0.2, 1.9, 3.4], "rev-vdW-DF2": [-3.9, -0.7, 1.4, 3.0], "optB88-vdW": [-3.8, -0.7, 1.5, 3.1], "HSE06-D3(BJ)": [-4.5, -1.2, 1.1, 2.7], "ωB97M-V": [-3.1, 0.0, 2.0, 3.5], "spread": [1.4, 1.2, 0.9, 0.8]}}, "log10_reverse_rate_constant_per_second": {"r²SCAN+rVV10": [5.7, 6.8, 7.6, 8.1], "rev-vdW-DF2": [5.6, 6.8, 7.5, 8.1], "optB88-vdW": [5.3, 6.5, 7.3, 7.9], "HSE06-D3(BJ)": [4.0, 5.4, 6.4, 7.2], "ωB97M-V": [2.7, 4.4, 5.5, 6.4], "spread": [3.0, 2.4, 2.1, 1.7]}, "desorption_of_its_by_product": {"log10_prefactor_per_second_at_250_C": 14.4, "arrhenius_activation_energy_eV_at_250_C": {"r²SCAN+rVV10": 0.2, "rev-vdW-DF2": 0.18, "optB88-vdW": 0.25, "HSE06-D3(BJ)": 0.23, "ωB97M-V": 0.19}, "log10_rate_constant_per_second": {"r²SCAN+rVV10": [12.0, 12.4, 12.7, 12.9], "rev-vdW-DF2": [12.2, 12.6, 12.9, 13.0], "optB88-vdW": [11.3, 11.9, 12.3, 12.5], "HSE06-D3(BJ)": [11.6, 12.1, 12.5, 12.7], "ωB97M-V": [12.1, 12.6, 12.8, 13.0], "spread": [0.9, 0.7, 0.6, 0.5]}}, "log10_chance_that_a_colliding_molecule_reacts_before_it_leaves": {"r²SCAN+rVV10": [-9.6, -8.9, -8.4, -8.1], "rev-vdW-DF2": [-12.3, -11.2, -10.3, -9.7], "optB88-vdW": [-9.0, -8.4, -8.1, -7.7], "HSE06-D3(BJ)": [-10.4, -9.6, -9.0, -8.6], "ωB97M-V": [-9.4, -8.8, -8.3, -8.0], "spread": [3.3, 2.8, 2.2, 2.0]}, "log10_rate_per_site_per_second_if_it_were_the_only_reaction": {"r²SCAN+rVV10": [-5.4, -4.8, -4.3, -4.0], "rev-vdW-DF2": [-8.1, -7.0, -6.2, -5.6], "optB88-vdW": [-4.8, -4.3, -3.9, -3.7], "HSE06-D3(BJ)": [-6.3, -5.5, -4.9, -4.5], "ωB97M-V": [-5.2, -4.6, -4.2, -3.9], "spread": [3.3, 2.7, 2.3, 1.9]}}, {"equation": "O–H* + Mo(cht)(CO)₃ → O–Mo(CO)₃(cht·H)*", "note": "An approximate top stands in for its transition state, so its rate is rough. By r²SCAN+rVV10 at 150 °C its product mostly falls back, so its rate rests on the assumed further step, and would be higher if that is quicker.", "vibrations": "calculated and estimated", "over_its_transition_state_from_the_bound_molecule": {"log10_prefactor_per_second_at_250_C": 11.9, "log10_rate_constant_per_second": {"r²SCAN+rVV10": [2.9, 4.6, 5.8, 6.6], "rev-vdW-DF2": [3.2, 4.8, 6.0, 6.8], "optB88-vdW": [3.1, 4.8, 5.9, 6.8], "HSE06-D3(BJ)": [0.3, 2.5, 4.0, 5.1], "ωB97M-V": [-2.2, 0.5, 2.3, 3.7], "spread": [5.4, 4.3, 3.7, 3.1]}}, "log10_rate_per_site_per_second_if_it_were_the_only_reaction": {"r²SCAN+rVV10": [-9.7, -10.8, -11.5, -12.0], "rev-vdW-DF2": [-11.8, -12.5, -12.9, -13.2], "optB88-vdW": [-8.6, -9.8, -10.7, -11.3], "HSE06-D3(BJ)": [-10.3, -11.3, -11.9, -12.4], "ωB97M-V": [-11.2, -12.0, -12.5, -12.9], "spread": [3.2, 2.7, 2.2, 1.9]}}]}, "run_times": ["placing of the adsorbate's starts, by geometry alone: 6 s on 4 vCPUs (Intel Xeon).", "relaxations with a learned potential, and not DFT, 2 runs (133 atoms): 3 to 59 s each on one shared H100.", "anneals by molecular dynamics, and relaxations with a learned potential, and not DFT, 3 runs (131 to 133 atoms): 36 to 67 s each on one shared H100.", "search for poses with the learned potential PET-MAD-S 1.6.0 and D3 (133 atoms): 1,952 s on 16 vCPUs (AMD EPYC).", "r²SCAN+rVV10 relaxation, with the learned potential PET-MAD choosing the steps, 14 runs (111 to 133 atoms): 35 to 926 s each on 16 vCPUs (AMD EPYC, Intel Xeon).", "r²SCAN+rVV10 single point, with a search for lower electronic states, 18 runs (111 to 133 atoms): 40 to 209 s each on 16 vCPUs (AMD EPYC).", "r²SCAN+rVV10 relaxation of a molecule in the DFT code, with the learned potential PET-MAD choosing the steps (22 atoms): 38 s on 16 vCPUs (AMD EPYC).", "r²SCAN+rVV10 single point of a molecule in the DFT code, with a search for lower electronic states (22 atoms): 77 s on 16 vCPUs (AMD EPYC).", "search for the step's paths with the learned potential PET-MAD and D3(BJ), 2 runs (133 atoms): 8,536 to 10,821 s each on 16 vCPUs (AMD EPYC).", "first guesses at the step's saddles with the learned potential PET-MAD and D3(BJ), 2 runs (133 atoms): 689 to 1,118 s each on 16 vCPUs (AMD EPYC).", "searches for saddles and their ends with a learned potential, and not DFT, 6 runs (133 atoms): 38 to 643 s each on one shared H100.", "turning groups about their bonds, with no energies, 2 runs: 2 s each on 4 vCPUs (AMD EPYC).", "checks of the proposed structures with the learned potential PET-MAD and D3(BJ), 2 runs (133 atoms): 544 to 692 s each on 8 vCPUs (AMD EPYC).", "r²SCAN+rVV10 search for saddles and their ends in the DFT code, with the learned potential PET-MAD choosing the steps, 2 runs (133 atoms): 3,614 to 3,846 s each on 16 vCPUs (AMD EPYC).", "r²SCAN+rVV10 search for saddles and their ends in the DFT code, with the learned potential PET-MAD choosing the steps, 2 runs (133 atoms): 388 to 427 s each on one H200.", "rev-vdW-DF2 single point, with a search for lower electronic states, 4 runs (111 to 133 atoms): 29 to 67 s each on 16 vCPUs (AMD EPYC, Intel Xeon).", "optB88-vdW single point, with a search for lower electronic states, 4 runs (111 to 133 atoms): 49 to 76 s each on 16 vCPUs (AMD EPYC, Intel Xeon).", "HSE06-D3(BJ) single point, with a search for lower electronic states, 3 runs (111 to 133 atoms): 13 to 15 s each on one H200.", "ωB97M-V single point, with a search for lower electronic states, 3 runs (111 to 133 atoms): 27 to 37 s each on one H200.", "rev-vdW-DF2 single point of a molecule in the DFT code, with a search for lower electronic states (22 atoms): 23 s on 16 vCPUs (AMD EPYC).", "optB88-vdW single point of a molecule in the DFT code, with a search for lower electronic states (22 atoms): 21 s on 16 vCPUs (AMD EPYC).", "HSE06-D3(BJ) single point of a molecule in the DFT code, with a search for lower electronic states (22 atoms): 9 s on one H200.", "ωB97M-V single point of a molecule in the DFT code, with a search for lower electronic states (22 atoms): 19 s on one H200.", "rev-vdW-DF2 single points on 4 structures in the DFT code, with a search for lower electronic states, 2 runs (133 atoms): 225 to 233 s each on 16 vCPUs (AMD EPYC).", "optB88-vdW single points on 4 structures in the DFT code, with a search for lower electronic states, 2 runs (133 atoms): 174 to 195 s each on 16 vCPUs (AMD EPYC).", "HSE06-D3(BJ) single points on 4 structures in the DFT code, with a search for lower electronic states (133 atoms): 48 s on one H100.", "ωB97M-V single points on 4 structures in the DFT code, with a search for lower electronic states (133 atoms): 117 s on one H100.", "r²SCAN+rVV10 relaxation of a molecule in the DFT code, with the learned potential PET-MAD choosing the steps (2 atoms): 26 s on 8 vCPUs (Intel Xeon).", "r²SCAN+rVV10 single point of a molecule in the DFT code, with a search for lower electronic states (2 atoms): 17 s on 8 vCPUs (AMD EPYC).", "rev-vdW-DF2 single point of a molecule in the DFT code, with a search for lower electronic states (2 atoms): 21 s on 8 vCPUs (AMD EPYC).", "optB88-vdW single point of a molecule in the DFT code, with a search for lower electronic states (2 atoms): 19 s on 8 vCPUs (AMD EPYC).", "HSE06-D3(BJ) single point of a molecule in the DFT code, with a search for lower electronic states (2 atoms): 19 s on 8 vCPUs (AMD EPYC).", "ωB97M-V single point of a molecule in the DFT code, with a search for lower electronic states (2 atoms): 47 s on 8 vCPUs (AMD EPYC).", "HSE06-D3(BJ) single points on 4 structures in the DFT code, with a search for lower electronic states (133 atoms): 87 s on one H200.", "ωB97M-V single points on 4 structures in the DFT code, with a search for lower electronic states (133 atoms): 140 s on one H200.", "r²SCAN+rVV10 force constants by finite differences in the DFT code, 13 runs (22 to 133 atoms): 58 to 1,134 s each on 16 vCPUs (AMD EPYC, Intel Xeon).", "r²SCAN+rVV10 force constants by finite differences in the DFT code (2 atoms): 54 s on 8 vCPUs (AMD EPYC).", "HSE06-D3(BJ) single point, with a search for lower electronic states (133 atoms): 579 s on 16 vCPUs (Intel Xeon).", "ωB97M-V single point, with a search for lower electronic states (133 atoms): 1,160 s on 16 vCPUs (Intel Xeon)."]}